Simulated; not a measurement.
{"material": "amorphous Mg₀.₅Y₀.₅O₀.₉₁N₀.₂₃ on monolayer WS₂", "family": "amorphous insulators on monolayer channels", "design": {"channel": "WS2", "host": "Y", "guest": "Mg", "share": 0.5, "nitrogen": 0.2}, "what": "one cell of amorphous Mg₀.₅Y₀.₅O₀.₉₁N₀.₂₃", "formula": "Mg26Y26N12O47", "method": "Quenched from the melt with the learned potential PET-MAD, which also gave the vibrations, and relaxed with its cell in r²SCAN (our DFT code). The gap with vibrations is from one snapshot, so its difference from the gap at rest is noisy. A gap is at Γ. It passes over one filled level for every 20 anions, and up to as many empty ones that are spread over fewer than ten atoms. The optical permittivity is from r²SCAN in VASP.", "check_against_measurements": {"summary": "This method failed its check, against 20 barriers for holes by photoemission on MoS₂ and WS₂ of one or more layers. A change of insulator was 1.31 eV off (root mean square), where 0.5 was allowed and predicting no change gives 1.28. The values were 1.0 eV off, and the worst, one each of TiO₂ and ZnO, 2.5 eV. Three changes of channel on silica were 0.95 eV off, against 0.57. Six conduction edges by internal photoemission were from 0.4 eV too low to 1.4 eV too high. These figures are from before hydrogen was tethered to the anions in the melt. The channel's gap, which the barrier for electrons subtracts, is unchecked, as are the density, the permittivity and the bonds.", "properties": {}}, "caveats": ["By our own rule, a cell is partly crystallised if its cations' strongest Bragg peak is over half a perfect crystal's. Glassy ones have 0.15 to 0.4 of it, and some lie between.", "The hybrid's gaps of these glasses can miss those of real films by about 2 eV either way. Silica's is 9.9 eV against a measured 8.9 (Afanas'ev and Stesmans, 2000)."], "quench_ps": 13.8, "partly_crystallised": false, "density_g_cm3": 4.194, "optical_permittivity_zz": 3.948, "gap_ev": {"r2scan": 2.697, "hse06": 3.467, "dielectric_dependent_pbe0": 4.21, "dielectric_dependent_pbe0_with_vibrations": 4.003}, "cations": {"Mg": {"anions_around": 4.231, "median_bond_angstrom": 2.017}, "Y": {"anions_around": 5.962, "median_bond_angstrom": 2.299}}, "largest_force_left_ev_angstrom": 0.02, "structure_from_learned_potential": {"lattice_angstrom": [[11.565, 0.0, 0.0], [0.0, 11.565, 0.0], [0.0, 0.0, 11.565]], "sites_fractional": [["O", 0.0347, 0.8532, 0.2874], ["O", 0.2111, 0.1184, 0.792], ["Y", 0.6277, 0.9874, 0.7901], ["O", 0.4714, 0.0935, 0.8452], ["Mg", 0.9987, 0.3474, 0.9705], ["Mg", 0.8776, 0.4882, 0.6975], ["Mg", 0.0901, 0.3412, 0.5275], ["Mg", 0.2142, 0.1426, 0.429], ["O", 0.7918, 0.7896, 0.3922], ["Y", 0.0503, 0.196, 0.7372], ["N", 0.6818, 0.2932, 0.9771], ["Mg", 0.1765, 0.6046, 0.2176], ["Y", 0.1533, 0.9701, 0.6349], ["O", 0.9247, 0.0576, 0.1966], ["O", 0.9953, 0.9351, 0.9828], ["Y", 0.929, 0.68, 0.4548], ["Mg", 0.5588, 0.924, 0.2798], ["O", 0.546, 0.5409, 0.3284], ["O", 0.5341, 0.7968, 0.3817], ["Mg", 0.6857, 0.6116, 0.716], ["O", 0.4737, 0.0368, 0.0817], ["Mg", 0.2147, 0.1902, 0.955], ["O", 0.4499, 0.4686, 0.5425], ["Mg", 0.8334, 0.9294, 0.2876], ["O", 0.1428, 0.1269, 0.2719], ["O", 0.5553, 0.7992, 0.1458], ["Mg", 0.9758, 0.7245, 0.1908], ["Y", 0.437, 0.6502, 0.4496], ["O", 0.8509, 0.6456, 0.6372], ["O", 0.7608, 0.8996, 0.6723], ["O", 0.8784, 0.7295, 0.8888], ["O", 0.6467, 0.5959, 0.8801], ["N", 0.0714, 0.7992, 0.5632], ["Mg", 0.8276, 0.0514, 0.6089], ["O", 0.3474, 0.7771, 0.0263], ["O", 0.0993, 0.6765, 0.0836], ["N", 0.8047, 0.0617, 0.4362], ["O", 0.825, 0.7943, 0.1597], ["O", 0.2114, 0.0341, 0.0106], ["Mg", 0.431, 0.0359, 0.5164], ["Y", 0.519, 0.693, 0.9784], ["Y", 0.1627, 0.3184, 0.2334], ["Y", 0.3587, 0.5104, 0.7032], ["Y", 0.9171, 0.8104, 0.7161], ["O", 0.5151, 0.9307, 0.6198], ["O", 0.802, 0.2638, 0.2545], ["O", 0.9348, 0.1978, 0.911], ["N", 0.9119, 0.467, 0.8767], ["Y", 0.1904, 0.8389, 0.3865], ["N", 0.431, 0.3452, 0.8251], ["Y", 0.5812, 0.2695, 0.6565], ["Mg", 0.8951, 0.036, 0.8807], ["Y", 0.3178, 0.4366, 0.978], ["O", 0.688, 0.0158, 0.211], ["O", 0.4919, 0.0552, 0.3592], ["O", 0.0139, 0.3598, 0.1296], ["O", 0.4129, 0.1873, 0.5965], ["Y", 0.7908, 0.3025, 0.829], ["Mg", 0.123, 0.9632, 0.8788], ["O", 0.0289, 0.3411, 0.3731], ["Y", 0.6576, 0.8345, 0.5233], ["Mg", 0.658, 0.3924, 0.1217], ["Mg", 0.6216, 0.9457, 0.0704], ["O", 0.0223, 0.6015, 0.3029], ["N", 0.6989, 0.4283, 0.6939], ["O", 0.1503, 0.3341, 0.8912], ["Y", 0.7933, 0.1455, 0.0932], ["O", 0.6009, 0.6625, 0.5776], ["N", 0.2454, 0.861, 0.7859], ["O", 0.3931, 0.5909, 0.8805], ["Mg", 0.2666, 0.7098, 0.895], ["Mg", 0.7871, 0.5631, 0.9673], ["O", 0.7993, 0.5449, 0.3953], ["O", 0.2809, 0.9288, 0.2365], ["Mg", 0.5691, 0.4421, 0.8865], ["O", 0.2662, 0.4719, 0.1677], ["O", 0.2676, 0.9893, 0.4841], ["Y", 0.4342, 0.404, 0.247], ["Mg", 0.359, 0.1944, 0.7549], ["Mg", 0.3726, 0.7929, 0.1906], ["Y", 0.6552, 0.1671, 0.3492], ["Mg", 0.8484, 0.8517, 0.0052], ["Mg", 0.3582, 0.328, 0.5125], ["Mg", 0.1159, 0.4375, 0.7554], ["O", 0.227, 0.3898, 0.6234], ["O", 0.9891, 0.3656, 0.6622], ["N", 0.9841, 0.0097, 0.7315], ["Y", 0.5043, 0.2183, 0.9957], ["Mg", 0.1851, 0.7176, 0.6715], ["O", 0.721, 0.1495, 0.7138], ["N", 0.7621, 0.5347, 0.1382], ["Y", 0.0925, 0.9796, 0.1518], ["N", 0.1662, 0.5959, 0.7987], ["N", 0.742, 0.9914, 0.9547], ["O", 0.5511, 0.2631, 0.1968], ["Y", 0.6517, 0.4808, 0.4939], ["Mg", 0.4138, 0.8223, 0.7048], ["Y", 0.8951, 0.4444, 0.2556], ["O", 0.4965, 0.4515, 0.0561], ["O", 0.094, 0.1647, 0.5465], ["Y", 0.024, 0.6184, 0.9253], ["Y", 0.694, 0.6716, 0.2542], ["O", 0.3442, 0.6905, 0.6145], ["O", 0.5127, 0.8389, 0.8549], ["Y", 0.3624, 0.1078, 0.2248], ["Y", 0.946, 0.1613, 0.3548], ["Y", 0.3692, 0.9509, 0.9391], ["O", 0.2943, 0.6929, 0.3142], ["O", 0.6176, 0.2974, 0.478], ["O", 0.318, 0.2541, 0.0758], ["N", 0.3177, 0.2759, 0.3524]]}, "structure_after_r2scan": {"lattice_angstrom": [[11.73, -0.009, -0.122], [-0.009, 11.515, 0.299], [-0.122, 0.299, 11.334]], "sites_fractional": [["O", 0.0434, 0.851, 0.3031], ["O", 0.2114, 0.116, 0.7823], ["Y", 0.622, 0.9836, 0.7866], ["O", 0.4682, 0.0872, 0.8567], ["Mg", 0.9923, 0.3364, 0.9671], ["Mg", 0.876, 0.4861, 0.6893], ["Mg", 0.0874, 0.3506, 0.5141], ["Mg", 0.2094, 0.1479, 0.4299], ["O", 0.7807, 0.7976, 0.3947], ["Y", 0.0493, 0.1964, 0.7307], ["N", 0.6721, 0.2907, 0.9714], ["Mg", 0.1857, 0.6079, 0.2175], ["Y", 0.1492, 0.9677, 0.6432], ["O", 0.9279, 0.0599, 0.1991], ["O", 0.9961, 0.9299, 0.9945], ["Y", 0.9315, 0.6953, 0.4477], ["Mg", 0.5502, 0.9395, 0.265], ["O", 0.5478, 0.5514, 0.3259], ["O", 0.5055, 0.8103, 0.3714], ["Mg", 0.6846, 0.6074, 0.7058], ["O", 0.4755, 0.0224, 0.1035], ["Mg", 0.2203, 0.1848, 0.9466], ["O", 0.4541, 0.4614, 0.5498], ["Mg", 0.8304, 0.934, 0.2888], ["O", 0.1447, 0.1337, 0.2662], ["O", 0.5744, 0.7908, 0.1432], ["Mg", 0.9967, 0.7383, 0.1859], ["Y", 0.4386, 0.6475, 0.4546], ["O", 0.8488, 0.6473, 0.6313], ["O", 0.7534, 0.8947, 0.6698], ["O", 0.8858, 0.7147, 0.8982], ["O", 0.6394, 0.5939, 0.8683], ["N", 0.0696, 0.7959, 0.5763], ["Mg", 0.8227, 0.0497, 0.6116], ["O", 0.3571, 0.7649, 0.0497], ["O", 0.118, 0.6941, 0.0756], ["N", 0.8067, 0.0665, 0.4346], ["O", 0.8414, 0.7939, 0.1686], ["O", 0.2145, 0.0294, 0.0144], ["Mg", 0.4267, 0.0376, 0.5211], ["Y", 0.5183, 0.6749, 0.9906], ["Y", 0.1691, 0.326, 0.2199], ["Y", 0.3564, 0.508, 0.7058], ["Y", 0.9128, 0.8027, 0.7184], ["O", 0.507, 0.9241, 0.6267], ["O", 0.8048, 0.2728, 0.2331], ["O", 0.9206, 0.1904, 0.9238], ["N", 0.8996, 0.4554, 0.8687], ["Y", 0.2004, 0.8317, 0.4043], ["N", 0.4216, 0.3451, 0.8315], ["Y", 0.579, 0.2791, 0.6388], ["Mg", 0.8981, 0.0299, 0.8836], ["Y", 0.3166, 0.4411, 0.9751], ["O", 0.6903, 0.0164, 0.2057], ["O", 0.4982, 0.0609, 0.3661], ["O", 0.037, 0.4249, 0.1006], ["O", 0.4132, 0.19, 0.5958], ["Y", 0.7829, 0.2983, 0.8232], ["Mg", 0.1234, 0.9512, 0.8909], ["O", 0.0321, 0.3437, 0.3529], ["Y", 0.6445, 0.8438, 0.5157], ["Mg", 0.6729, 0.3829, 0.1228], ["Mg", 0.6272, 0.9345, 0.0635], ["O", 0.0292, 0.6069, 0.2994], ["N", 0.6996, 0.428, 0.68], ["O", 0.1335, 0.3157, 0.8805], ["Y", 0.7934, 0.1369, 0.0839], ["O", 0.6012, 0.6651, 0.5651], ["N", 0.2419, 0.853, 0.8024], ["O", 0.3874, 0.6011, 0.876], ["Mg", 0.2501, 0.7061, 0.9311], ["Mg", 0.7848, 0.5662, 0.9508], ["O", 0.8113, 0.551, 0.3863], ["O", 0.281, 0.9278, 0.2479], ["Mg", 0.568, 0.4371, 0.8899], ["O", 0.2775, 0.4788, 0.1655], ["O", 0.264, 0.9941, 0.4919], ["Y", 0.4434, 0.4091, 0.2484], ["Mg", 0.3631, 0.189, 0.7555], ["Mg", 0.3831, 0.7905, 0.2159], ["Y", 0.6584, 0.1699, 0.3428], ["Mg", 0.8512, 0.8405, 0.0052], ["Mg", 0.3485, 0.3333, 0.5135], ["Mg", 0.1114, 0.4371, 0.7491], ["O", 0.2215, 0.3994, 0.6145], ["O", 0.9883, 0.3712, 0.6478], ["N", 0.9797, 0.0093, 0.732], ["Y", 0.5006, 0.2133, 0.0005], ["Mg", 0.1841, 0.713, 0.6938], ["O", 0.7107, 0.1493, 0.7043], ["N", 0.7614, 0.5387, 0.1265], ["Y", 0.096, 0.9825, 0.1612], ["N", 0.1655, 0.5795, 0.8237], ["N", 0.7457, 0.9825, 0.9495], ["O", 0.5491, 0.2647, 0.1948], ["Y", 0.6625, 0.4884, 0.4816], ["Mg", 0.4089, 0.8116, 0.7221], ["Y", 0.9044, 0.4597, 0.2459], ["O", 0.4963, 0.4634, 0.0546], ["O", 0.0871, 0.1711, 0.5386], ["Y", 0.0243, 0.5846, 0.9512], ["Y", 0.7038, 0.6754, 0.2449], ["O", 0.337, 0.6919, 0.6156], ["O", 0.5126, 0.8388, 0.8699], ["Y", 0.3568, 0.1086, 0.2318], ["Y", 0.9465, 0.1654, 0.3525], ["Y", 0.372, 0.9389, 0.9543], ["O", 0.2921, 0.6856, 0.3265], ["O", 0.6219, 0.3078, 0.4576], ["O", 0.3136, 0.2525, 0.0747], ["N", 0.3139, 0.2806, 0.3512]]}, "run_times": ["r²SCAN and HSE06 on the channel in our DFT code, 2 runs (3 to 12 atoms): 22 to 28 s each on 16 vCPUs (AMD EPYC, Intel Xeon).", "melt, quench and vibrations of the glass with PET-MAD, 6 runs (111 atoms): 2,197 to 2,276 s each on 4 vCPUs (AMD EPYC).", "r²SCAN relaxation of the glass in our DFT code, 6 runs (111 atoms): 124 to 615 s each on 16 vCPUs (AMD EPYC, Intel Xeon).", "levels of the glass in our DFT code, once with HSE06 and twice with dielectric-dependent PBE0, 6 runs (111 atoms): 266 to 409 s each on 16 vCPUs (AMD EPYC).", "melt and quench of the film with PET-MAD, 16 runs (136 atoms): 1,553 to 2,861 s each on 4 vCPUs (AMD EPYC).", "relaxation of the sheet on the film with PET-MAD and D3, 16 runs (172 atoms): 192 to 574 s each on 4 vCPUs (AMD EPYC, Intel Xeon).", "r²SCAN+rVV10 relaxation of the stack in our DFT code, 16 runs (172 atoms): 74 to 234 s each on 16 vCPUs (AMD EPYC)."]}